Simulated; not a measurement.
{"material": "amorphous In₂O₃", "defect": "Y in place of In", "method": "These results are calculated by density functional theory, in the hybrid HSE06 unless a key names another functional. The film is modelled by 6 periodic cells, with no surface, which were chosen from 8 for a low energy and a wide gap. First the learned potential PET-MAD-S 1.6 quenched them from the melt at about 60 K/ps, with springs to keep hot anions from pairing. r²SCAN then aged each by keeping whichever of over 100 local disturbances lowered it, and r²SCAN+rVV10 relaxed it to zero stress. Plain r²SCAN then relaxed its atoms once more. Each site is a random In atom of a cell. The film only relaxes about the defect, and isn't melted or annealed with it, so an impurity that was there during growth may be bonded otherwise. Our plane-wave PAW DFT code relaxed each charge at fixed volume and spin, first in r²SCAN (500 eV) from distorted starts and from the neighbouring charges' structures, and then in HSE06 (450 eV) from the best of those, at the k-point (¼, ¼, ¼), with Γ too for the band edges. Spin–orbit coupling and zero-point motion are left out. Charged cells have Kumagai and Oba's correction, and vertical levels that of Gake et al., both in our own code, with the film's dielectric constants from perturbation theory in r²SCAN, at Γ in one to three of its cells.", "known_error": "In our tests, mostly on vacancies, H and main-group guests in oxides and nitrides, a site's thermodynamic level in HSE06 moved by 0.05 eV in VASP at the same structures (root mean square), by 0.2 in a cell four times as large, and by 0.2 with 60% more starts, which moved a mean of six sites by 0.1. Most hardly moved, and a few by 1 eV or more. Those starts moved HSE06's vertical levels by 0.4 eV, and formation energies in both HSE06 and r²SCAN by 0.2, apart from two sites in Si₃N₄. Where we compared them, HSE06's gaps of such cells lay from about 1.5 eV under measured ones (SiO₂ and AlN) to about 1 over (Nb₂O₅), so whether a level near an edge is in a real film's gap isn't settled.", "check_against_measurements": "In HSE06, eleven vertical levels in amorphous oxides were 0.9 eV from measured absorption, photoemission and detrapping energies (root mean square), which misses our bar of 0.6, though an absorption also has the attraction that these leave out. The error in a change was 1.2 eV, against 2.1 for predicting none. HSE06's thermodynamic levels in two silicate glasses failed against redox potentials in melts: under 80% of pairs were in order, and changes were worse than predicting none. A melt compensates each charge and these cells don't, and the errors follow the defect's charge, by about 1 eV for each unit.", "definitions": "A level is the Fermi level at which two relaxed charges are equal in energy, whatever barrier lies between them. A vertical level keeps the atoms of its first charge, and has no attraction between electron and hole. Each method's edges are its own highest filled and lowest empty levels of the same cell with nothing added. They can be tail states, and they and the film's own traps can lie on the miscoordinated atoms that a fast quench leaves. U is the level at which a charge gains an electron less that at which it loses one. It is given only at sites where every carrier is on or beside the defect, and the spin on the Y changes in both steps with no bond between anions made or broken, so its mean needn't be the difference of the mean levels. A carrier counts as spread if under about half of it lies in a sphere of 15 atoms' volume. So small a cell can't hold a shallow, hydrogen-like state. A state with no unpaired electron is spin-restricted. Each method has its own state of each charge, which is the lowest that it found, except that one with a spread carrier has to be 0.7 eV lower to count, and one with a carrier trapped elsewhere 0.5 eV. Charges that weren't tried can be lower, as the film itself can trap further carriers. A bond is any contact within 0.45 Å of the covalent radii's sum that no third atom bridges at over 80°. Formation energies have the Fermi level at the method's own valence edge, and exchange atoms with hcp Y and tetragonal In. They leave out what the glass itself gained, where undoing the defect shows a gain. If the Y held all the change, its formal valence would be the charge plus 3. An atom's spin or share is that in its Voronoi cell.", "charges_tried": ["+1", "0", "−1"], "site": "5 of 6", "place_angstrom": [2.15, 0.8, 6.39], "bonds_of_the_In_that_was_there_in_r2scan": "O at 2.10, O at 2.11, O at 2.15, O at 2.23, O at 2.35, O at 2.36 Å", "the_host_cells_atoms_by_number_of_bonds_in_r2scan": {"In": {"4": 1, "5": 16, "6": 25}, "O": {"3": 18, "4": 45}}, "structure_before_relaxing_made_from_the_r2scan_host": {"lattice_angstrom": [[11.082, 0.088, -0.515], [0.084, 11.219, 0.023], [-0.516, 0.017, 11.372]], "positions_angstrom": {"In1": [3.21, 7.1, 1.6], "In2": [7.76, 7.06, 2.15], "In3": [7.23, 2.77, 7.62], "In4": [1.59, 1.68, 11.07], "In5": [4.67, 5.06, 7.81], "In6": [4.17, 2.0, 8.85], "In7": [0.44, 5.51, 0.31], "In8": [4.69, 6.57, 4.82], "In9": [-0.03, 9.4, 11.03], "In10": [6.62, 4.74, 10.38], "In11": [10.27, 2.87, 4.94], "In12": [2.03, 4.19, 6.14], "In13": [7.79, 0.8, 4.27], "In14": [5.88, 9.59, 2.87], "In15": [7.46, 8.31, 5.59], "In16": [10.37, 0.81, 7.76], "In17": [8.93, 3.39, 1.87], "In18": [9.41, 5.43, 7.63], "In19": [0.04, 0.72, 2.55], "In20": [10.26, 8.63, 7.57], "In21": [7.61, 4.67, 4.9], "In22": [3.17, 10.27, 1.17], "In23": [5.38, -0.2, 6.3], "In24": [1.41, 6.4, 8.99], "In25": [2.42, 9.97, 8.76], "In26": [5.77, 4.24, 2.2], "In27": [1.27, 4.18, 2.99], "In28": [5.88, 1.47, 0.74], "In29": [9.35, 2.78, 10.25], "In30": [10.54, 6.9, 4.77], "In31": [8.58, 10.85, 1.21], "In32": [5.67, 8.15, 8.27], "In33": [0.11, 8.11, 2.44], "In34": [7.49, 10.87, 8.99], "In35": [2.67, 9.39, 4.57], "In36": [10.71, 10.42, 4.84], "In37": [3.27, 1.39, 3.31], "In38": [5.89, 9.52, -0.27], "In39": [2.9, 4.56, 11.06], "In40": [8.24, 7.45, 10.25], "In41": [4.92, 3.01, 5.35], "O42": [6.7, 10.21, 4.72], "O43": [1.82, 8.74, 1.4], "O44": [0.97, 8.45, 9.26], "O45": [10.6, 10.17, 0.95], "O46": [9.93, 4.34, 0.31], "O47": [9.5, 8.92, 5.66], "O48": [8.37, 2.82, 3.85], "O49": [9.68, 10.19, 8.94], "O50": [6.86, 9.66, 7.29], "O51": [3.96, 1.11, 5.29], "O52": [8.23, 4.2, 9.09], "O53": [4.55, 5.49, 1.16], "O54": [7.71, 6.32, 0.2], "O55": [0.66, 10.52, 7.33], "O56": [10.6, 7.63, -0.2], "O57": [1.55, 10.74, 10.7], "O58": [6.84, 0.37, 2.34], "O59": [4.86, 2.38, 2.39], "O60": [2.57, 0.8, 8.45], "O61": [7.72, 5.04, 2.74], "O62": [6.73, 0.17, 10.93], "O63": [2.75, 3.33, 4.2], "O64": [5.63, 3.45, 9.09], "O65": [1.21, 6.13, 2.27], "O66": [6.93, 8.95, 9.85], "O67": [3.42, 7.65, 3.67], "O68": [1.97, 0.9, 1.71], "O69": [6.42, 7.64, 3.71], "O70": [8.74, 7.32, 8.28], "O71": [9.57, 11.17, 3.2], "O72": [7.42, 9.04, 1.39], "O73": [0.33, 4.84, 4.98], "O74": [9.01, 3.77, 6.41], "O75": [10.92, 2.77, 2.84], "O76": [11.05, 2.01, 9.34], "O77": [1.33, 0.1, 4.44], "O78": [5.76, 7.34, 6.39], "O79": [4.69, 11.21, 0.14], "O80": [4.67, 8.66, 1.22], "O81": [0.08, 6.66, 7.31], "O82": [2.88, 4.98, 8.99], "O83": [5.43, 4.7, 4.19], "O84": [6.99, 3.3, 0.66], "O85": [9.53, 1.6, 0.71], "O86": [5.79, 12.0, 8.19], "O87": [5.74, 6.25, 9.14], "O88": [3.49, 2.55, 10.79], "O89": [9.59, 0.9, 5.74], "O90": [1.75, 3.68, 0.8], "O91": [9.65, 7.33, 2.91], "O92": [4.15, 9.03, 9.37], "O93": [0.89, 2.47, 6.62], "O94": [6.27, 4.3, 6.54], "O95": [0.7, 8.58, 4.52], "O96": [3.92, 10.51, 3.19], "O97": [3.43, 9.99, 6.46], "O98": [1.84, 6.4, 11.13], "O99": [6.57, 1.68, 5.75], "O100": [8.49, 1.46, 8.64], "O101": [3.35, 5.79, 6.27], "O102": [3.7, 3.16, 7.07], "O103": [-0.19, 5.17, 9.62], "O104": [8.58, 6.38, 5.56], "Y105": [2.15, 0.8, 6.39]}}, "gap_in_hse06_ev": 2.21, "gap_in_r2scan_ev": 1.24, "levels": [{"charges": "+1/0", "above_valence_edge_in_hse06_ev": 0.47, "below_conduction_edge_in_hse06_ev": 1.74, "above_valence_edge_in_r2scan_ev": -0.16, "notes_on_hse06": ["Here the spin changes on the atoms beside the Y, and hardly on the Y itself."]}, {"charges": "0/−1", "above_valence_edge_in_hse06_ev": null, "below_conduction_edge_in_hse06_ev": null, "notes_on_hse06": ["Here there is no value, as a carrier is spread over the cell at charge −1."]}], "vertical_levels": [{"from_charge": "+1", "to_charge": "0", "above_valence_edge_in_hse06_ev": 2.07, "below_conduction_edge_in_hse06_ev": 0.15}], "states_in_hse06": [{"charge": "+1", "unpaired_electrons": 1, "carriers": "on or beside the defect", "lowest_of_the_charges_tried_at_fermi_levels": "below 0.47 eV", "formation_energy_in_r2scan_ev": -4.86, "correction_included_in_hse06_ev": 0.15, "bonds_of_the_added_Y": "O at 2.14, O at 2.19, O at 2.21, O at 2.36, O at 2.45, O at 2.46, O at 2.58, O at 3.00 Å", "atoms_with_most_spin": [{"atom": "O97", "spin": 0.76, "from_the_added_atom_angstrom": 2.6, "bonds": "In at 2.16, In at 2.30, Y at 2.58 Å"}, {"atom": "O51", "spin": 0.22, "from_the_added_atom_angstrom": 2.2, "bonds": "In at 2.14, In at 2.15, Y at 2.21, In at 2.24 Å"}], "other_minima": [{"uncorrected_energy_over_this_in_hse06_ev": 0.13, "unpaired_electrons": 1, "carriers": "some trapped elsewhere in the film"}, {"uncorrected_energy_over_this_in_hse06_ev": 0.15, "unpaired_electrons": 1}], "unpaired_electrons_tried_in_either_method": [1], "starts": {"HSE06": 4, "r²SCAN": 14}, "largest_force_ev_per_angstrom": 0.038, "relaxed_positions_of_atoms_that_moved_over_0.15_angstrom": {"In12": [1.89, 4.32, 6.62], "In23": [5.59, -0.11, 6.26], "In24": [1.26, 6.45, 9.09], "In25": [2.33, 9.99, 8.92], "In27": [1.35, 4.2, 3.21], "In35": [2.62, 9.4, 4.33], "O51": [4.04, 0.94, 5.22], "O60": [2.7, 0.68, 8.42], "O63": [2.74, 3.09, 4.29], "O64": [5.48, 3.53, 9.11], "O73": [0.41, 4.87, 5.12], "O82": [2.64, 4.95, 8.77], "O86": [5.92, 12.12, 8.15], "O93": [0.7, 2.59, 6.85], "O97": [3.62, 10.08, 6.12], "O101": [3.43, 5.65, 6.21], "O102": [3.54, 2.94, 7.04], "Y105": [2.15, 1.02, 6.38]}}, {"charge": "0", "unpaired_electrons": 0, "lowest_of_the_charges_tried_at_fermi_levels": "above 0.47 eV", "formation_energy_in_r2scan_ev": -5.02, "bonds_of_the_added_Y": "O at 2.18, O at 2.19, O at 2.25, O at 2.36, O at 2.45, O at 2.47, O at 2.55 Å", "other_minima": [{"uncorrected_energy_over_this_in_hse06_ev": 0.07, "unpaired_electrons": 0}], "unpaired_electrons_tried_in_either_method": [0], "starts": {"HSE06": 2, "r²SCAN": 8}, "largest_force_ev_per_angstrom": 0.014, "relaxed_positions_of_atoms_that_moved_over_0.15_angstrom": {"O51": [4.08, 1.1, 5.17], "O93": [0.82, 2.64, 6.65], "O102": [3.63, 3.03, 7.02], "Y105": [2.22, 0.99, 6.41]}}, {"charge": "−1", "unpaired_electrons": 1, "carriers": "some spread over the cell", "bonds_of_the_added_Y": "O at 2.18, O at 2.19, O at 2.25, O at 2.37, O at 2.44, O at 2.47, O at 2.54 Å", "atoms_with_most_spin": [{"atom": "In16", "spin": 0.02, "from_the_added_atom_angstrom": 3.5, "bonds": "O at 2.10, O at 2.14, O at 2.16, O at 2.17, O at 2.27 Å"}], "unpaired_electrons_tried_in_either_method": [1], "starts": {"HSE06": 2, "r²SCAN": 8}, "largest_force_ev_per_angstrom": 0.011, "relaxed_positions_of_atoms_that_moved_over_0.15_angstrom": {"O51": [4.08, 1.09, 5.17], "O86": [5.72, 11.87, 8.23], "O93": [0.81, 2.64, 6.66], "O102": [3.63, 3.02, 7.02], "Y105": [2.22, 0.99, 6.42]}}]}